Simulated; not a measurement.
{"fragment": "CH2CCHC(CH2)O", "formula": "C5H5O", "face": "NiAl(100)", "about": "Part of a network of reactions for the thermal atomic layer deposition of NiAl on itself. The slab was cut from the crystal at rev-vdW-DF2's lattice (a = 2.881 Å), and is 8.6 Å thick, with its lowest 57% of atoms held and Al outermost. In rev-vdW-DF2 its surface energy is 26% above that of the lowest face that was tried, (110), at chemical potentials midway between those of the film's equilibria with its two neighbouring solids. In rev-vdW-DF2's tests of this slab with Cl, CO and an adatom, a finer k-mesh than the energies' moved an energy of adsorption by up to 0.02 eV (1.4%), a wider cell (where the site was the same) by 0.007 eV (0.4%), and more held layers by 0.03 eV (1.9%), where the percentages are of those energies' mean size.", "method": "Plane-wave PAW DFT. rev-vdW-DF2 made the structures and vibrations, from starts that learned potentials proposed, and r²SCAN+rVV10, optB88-vdW and RPBE are single points on those structures. optB88-vdW is close kin to rev-vdW-DF2, so their agreement shows little, and RPBE has no dispersion, so it binds large fragments too weakly. A star marks what is adsorbed. Each fragment is alone in its cell on a clean face, where a film that grows is crowded and rough. Energies are electronic, with no zero-point energy unless they say so. The slab is Al48Ni36, with its lowest 48 atoms held, in a cell of 1.00 nm² by 25 Å, with a dipole correction. Its k-mesh is 2×2 shifted for structures and 3×3 shifted for energies, which are extrapolated from a Gaussian smearing of 0.2 eV. Each energy had a search for lower electronic states. rev-vdW-DF2's also tested for a magnet, and the other methods have spin only where it found one. Free molecules and solids were relaxed in rev-vdW-DF2 too, in cells and meshes of their own, and each method has one cutoff for them and the slab. Atoms count as bonded within 1.22 times the sum of their covalent radii plus 0.1 Å, and hollows of different stacking aren't told apart. Wavenumbers are with the slab held still, so by the reduced mass the stretch of a bond to one of its atoms is too low, by up to about half where that atom is much the lighter.", "search": "The learned potential PET-MAD relaxed 112 starts, which were made by docking it at random sites. It then tried 96 changes to the lowest. Another learned potential relaxed 144 more starts. DFT relaxed 5 of the proposed structures.", "known_errors": ["Against 9 binding energies of H, O and small molecules on Ru, Rh and Ir, derived from measurements, the mean absolute error was 0.33 eV (29% of the mean size) in rev-vdW-DF2, 0.49 (43%) in r²SCAN+rVV10, 0.33 (29%) in optB88-vdW and 0.29 (25%) in RPBE. In rev-vdW-DF2, all of them were too strong. RPBE's error is mostly that of NH₃ and two alkanes, which it binds too weakly or not at all. In rev-vdW-DF2, 7 differences between them of over 0.2 eV (0.61 on average) were 25% off, and 100% had the right sign. So rev-vdW-DF2 missed our pass mark (0.2 eV and 25%, with differences under 50% off and 85% right in sign). Trends between faces are barely tested. No measured case had a halogen, a precursor or a large ligand, or was on Mo or a compound.", "A random 75 early fragments were searched again, about three times as hard and from another seed. In rev-vdW-DF2 that found a state over 0.1 eV lower (3% of a mean formation energy) in 6 of them, by at most 0.8 eV. The larger ones among them had had about 50 to 65 starts on PET-MAD, where later ones have 112."], "first_starts_that_became_something_else_on_PET-MAD": {"[CH2][C]12[CH][C]1([O])[CH2]2*": 1, "cyclo[C(CH2)(O)C(CH2)CH]*": 1, "cyclo[C(CH2)CHC(CH2)O]*": 1}, "formation_energy_eV": {"reaction": "5 CH4(g) + H2O(g) → CH2CCHC(CH2)O* + 8.5 H2(g)", "rev-vdW-DF2": 3.05, "r²SCAN+rVV10": 3.54, "optB88-vdW": 2.87, "RPBE": 4.94, "range": "2.07 eV, 58% of their mean size (0.67 eV without RPBE)", "signs": "agree"}, "in_rev-vdW-DF2": {"bonded": "C to 1 Al (×4); O to 1 Al", "bonds_to_the_slab_Å": {"C1–Al(s)": [2.16], "C4–Al(s)": [2.0], "C5–Al(s)": [2.29], "C8–Al(s)": [2.14], "O11–Al(s)": [1.84]}, "own_bonds_Å": {"C1–C4": 1.43, "C4–C5": 1.44, "C5–C7": 1.47, "C7–C8": 1.43, "C7–O11": 1.32}, "bader_charge_e": -2.59, "bader_charges_e": {"C1": -0.51, "C4": -0.6, "C5": -0.39, "C7": 0.63, "C8": -0.49, "O11": -1.36}, "work_function_eV": {"clean": 4.22, "with_it": 3.92}, "largest_move_of_a_slab_atom_Å": 0.14, "poses_and_their_eV_above_it_on_the_structures_mesh": [["C to 1 Al (×4); O to 1 Al", 0.0], ["C to 1 Al (×3); C to 2 Al; O to 1 Al", 0.11], ["C to 1 Al (×4); O to 1 Al", 0.13], ["C to 1 Al (×4); O to 1 Al", 0.19]], "structure_Å": "C1 0.00 0.00 2.06; H2 -0.48 -0.97 2.27; H3 0.77 0.25 2.80; C4 -0.94 1.00 1.66; C5 -0.98 2.38 2.04; H6 -0.27 2.80 2.78; C7 -2.29 3.04 2.00; C8 -2.47 4.44 2.17; H9 -3.45 4.74 2.56; H10 -1.62 4.99 2.58; O11 -3.34 2.31 1.66; Al(s) 0.58 -0.69 0.10; Al(s) -1.91 0.72 -0.07; Al(s) -0.25 3.07 -0.02; Al(s) -2.60 4.87 0.07; Al(s) -4.18 2.40 0.03"}, "run_times": ["a search for a fragment's poses with the learned potential PET-MAD (95 atoms): 563 s on 16 vCPUs (Intel Xeon).", "relaxations with a learned potential, and not DFT (95 atoms): 10 s on one shared H100.", "rev-vdW-DF2 relaxation of a slab, 6 runs (84 to 95 atoms): 53 to 144 s each on 16 vCPUs (AMD EPYC, Intel Xeon).", "rev-vdW-DF2 single point on a slab, with a search for lower electronic states, 3 runs (84 to 95 atoms): 25 to 516 s each on 16 vCPUs (AMD EPYC, Intel Xeon).", "r²SCAN+rVV10 single point on a slab, with a search for lower electronic states, 2 runs (84 to 95 atoms): 214 to 349 s each on 16 vCPUs (Intel Xeon).", "optB88-vdW single point on a slab, with a search for lower electronic states, 2 runs (84 to 95 atoms): 37 to 41 s each on 16 vCPUs (AMD EPYC).", "RPBE single point on a slab, with a search for lower electronic states, 2 runs (84 to 95 atoms): 41 to 58 s each on 16 vCPUs (Intel Xeon).", "rev-vdW-DF2 force constants of an adsorbate by finite differences in the DFT code, 2 runs (95 atoms): 320 to 1,462 s each on 16 vCPUs (AMD EPYC, Intel Xeon)."]}